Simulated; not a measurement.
{"formula": "Sr5Pb3", "space_group": "I4/mcm", "property": "orbital make-up of the electronic states", "method": {"name": "r²SCAN, with Löwdin's projections of the states", "program": "our DFT code", "known_error": "In our tests on 61 crystals, our DFT code and VASP agreed within 0.05 eV on a centre and 1 point on a share nine times in ten, but another choice of orbitals often changes a share by 10 to 60% of itself, and typically moves a centre by 0.1 eV, or by 0.3 for an early metal's d and 0.7 for a metal's p."}, "notes": ["Our DFT code projects the states on free atoms' orbitals, made orthogonal by Löwdin's method, and our own script averages over energy, so counts and shares are approximate.", "A shell's centre is the mean energy of the middle 80% of its filled states, over all its element's atoms, and its marks are the means around their 10% and 90% points. Its count includes its share of the bonds, so a formally empty shell has one too.", "Energies are from the Fermi level, and states are counted down to −17 eV. A shell may have gaps between its marks, so its centre is a mean and needn't be a level. Weight in a distant band can pull a mark far out, and the centre too.", "Densities of states are of both spins, and are converged to about 5%, except beside narrow peaks and in dips. Those at the Fermi level are averaged over about 0.1 eV, so beside a steep edge they take in its tail.", "The rest of the states lies in shells that aren't named, such as most elements' outer s, or in no orbital, as between the atoms. Most metals' empty p shells aren't projected on, so their neighbours' counts and shares take in part of that weight.", "The empty d shell of Sr is projected on for the shares, and not for the counts.", "The d shell of Sr is wide enough to take in part of the neighbours' states, so its weight at the Fermi level can be too high.", "These states are calculated without spin–orbit coupling, which would split Pb 6p."], "caution": "Some of these results are doubtful; see the notes after them.", "values": {"filled_shells": {"Pb 6s": {"electrons_per_atom": 1.8, "centre_eV": -7.9, "lower_mark_eV": -8.9, "upper_mark_eV": -6.5}, "Pb 6p": {"electrons_per_atom": 4.1, "centre_eV": -1.02, "lower_mark_eV": -2.3, "upper_mark_eV": -0.2}}, "states_at_the_fermi_level_per_eV_per_atom": 0.23, "mean_states_per_eV_per_atom_in_ranges_from_the_fermi_level": {"−1.5 to 0 eV": 0.91, "−0.3 to 0 eV": 1.04, "0 to 0.3 eV": 0.13, "0 to 1.5 eV": 0.36}, "shares_at_the_fermi_level_percent": {"Pb 6p": 53, "Sr 4d": 42, "the rest": 4}, "states_at_the_fermi_level_per_eV_per_atom_of_its_element": {"Sr 4d": 0.16, "Pb 6s": 0.002, "Pb 6p": 0.33}}, "structure": {"cell": {"a": 8.699, "c": 16.547}, "sites": [["Sr", "4c", 0, 0, 0], ["Sr", "16l", 0.1764, 0.6764, 0.1404], ["Pb", "4a", 0, 0, 0.25], ["Pb", "8h", 0.3756, 0.8756, 0]], "relaxed_in": "r²SCAN", "starting_structure": "a calculated one from the Open Quantum Materials Database"}, "ground_state": {"method": "r²SCAN", "program": "our DFT code", "energy_above_hull_meV_per_atom": 12, "magnetic_order": "none"}, "notes_on_the_results": {"notes": ["Averaged over about 0.1 eV, the curve that gives the ranges' means has 0.519 at its own Fermi level, so the figures at the Fermi level depend much on how the states are smeared and sampled.", "Within 1.5 eV of the Fermi level the density of states, per eV and atom and averaged over about 0.1 eV, is highest (1.41) at −0.60 eV. It stays above half of that from −1.23 to −0.03 eV. Within 1.5 eV of the Fermi level it is lowest (0.14) at +0.15 eV.", "The remaining notes are on the crystal's structure and ground state.", "Learned potentials relaxed some other structures of this formula and put them higher, and DFT didn't calculate them, so one may still be lower."]}, "run_times": {"this_property": ["Our DFT code, r²SCAN single point with density of states, 2 runs (16 atoms, 5×5×5 k-mesh, 9×9×9 k-mesh for the density of states): 44 to 63 s each on 16 vCPUs (AMD EPYC).", "Of these, the runs added for the analysis of the shells (methods run: r²SCAN) used 12 vCPU-minutes.", "Of these, the runs added for the analysis of the Fermi level (methods run: r²SCAN) used 17 vCPU-minutes.", "A calculation may also rest on runs that weren't added for it."]}}